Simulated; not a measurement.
{"formula": "Ba2ScF8", "space_group": "C2/m", "property": "effective masses", "method": {"name": "r²SCAN without spin–orbit coupling or phonons, as the bare bands' conductivity masses, averaged over each edge's carriers at 300 K", "program": "The DFT code and BoltzTraP2 26.3.1"}, "notes": ["A carrier's mass is the harmonic mean over directions.", "The distance to the next band is the least at one k-point, among the states within 0.1 eV of the edge.", "A density-of-states mass is that of one band with both spins which would hold as many carriers.", "The moments are held in their order, which a real crystal may have lost at 300 K. Another order, even of nearly the same energy, can halve or double a heavy mass.", "Values are capped at 50 mₑ. A heavier mass is only rough, and the interpolation's noise can make it far too light.", "Coordinates of k are in the reciprocal axes of the conventional cell.", "The remaining notes are on the crystal's structure and ground state.", "Where the moments lie on non-metals, the gap in r²SCAN can be far narrower than a hybrid functional's.", "r²SCAN can choose the wrong magnetic order, or give one to a crystal that really has none."], "caution": "Some of these results are doubtful; see the notes after them.", "structure": {"cell": {"a": 15.322, "b": 4.324, "c": 5.323, "beta": 109.93}, "sites": [["Ba", "4i", 0.3272, 0, 0.317], ["Sc", "2a", 0, 0, 0], ["F", "4i", 0.0843, 0, 0.3795], ["F", "4i", 0.1173, 0, 0.9175], ["F", "4i", 0.2773, 0, 0.7526], ["F", "4i", 0.4963, 0, 0.1748]], "relaxed_in": "r²SCAN", "starting_structure": "a calculated one from the Alexandria database"}, "values": {"electron_mass_mₑ": 5.9, "electron_masses_by_direction_mₑ": {"along c": 2.1, "along b": 32, "normal to the bc plane": "over 50"}, "electron_density_of_states_mass_mₑ": 6.7, "effective_density_of_conduction_states_at_300_K_per_cm3": 4.4e+20, "conduction_bottom_at": "zone-boundary point k = (0.5, 0.5, −0.5)", "distance_to_the_next_conduction_band_of_its_spin_eV": "over 5", "distance_to_the_conduction_bottom_of_the_other_spin_eV": "over 5", "hole_mass_mₑ": 15, "hole_masses_by_direction_mₑ": {"along b": 12, "at 3° from the normal to the ab plane": 13, "at 3° from a": 25}, "hole_density_of_states_mass_mₑ": 21, "effective_density_of_valence_states_at_300_K_per_cm3": 2.4e+21, "valence_top_at": "Γ", "distance_to_the_next_valence_band_of_its_spin_eV": 0.0, "distance_to_the_valence_top_of_the_other_spin_eV": 0.02}, "ground_state": {"method": "r²SCAN", "program": "dft", "energy_above_hull_meV_per_atom": 111, "magnetic_order": "ferromagnetic", "kind_of_order_is_decided_in_this_method": false}, "notes_on_the_results": {"notes": ["Electrons, whose edge lies at the zone-boundary point k = (0.5, 0.5, −0.5): 2.12 mₑ along c, 32.1 along b and 260 normal to the bc plane, with a harmonic mean of 5.93. Their density-of-states mass, that of one band with both spins which would hold as many carriers as all their valleys do, is 6.74 mₑ. At the edge's own wavevector, the next band of its spin lies 6.22 eV higher. Among the states within 0.1 eV of the edge, that vertical distance falls to about 5.99 eV. The other spin's edge lies about 6.09 eV higher.", "The gap of these bands, 0.38 eV, is well under HSE06's, 2.05, so their edges may be other states than the real ones, or have other shapes.", "The remaining notes are on the crystal's structure and ground state.", "The magnetic order is undecided, since the lowest states are too close to rank with confidence.", "The gap depends on the order: in r²SCAN and on the same k-points, another state, with opposed spins and no net moment, has a gap that is 0.15 eV wider."], "on_the_method": {"known_error": "We have no test on magnets or on bands as narrow as its electrons' and holes', whose masses depend strongly on the functional, and whose real carriers often hop as small polarons."}}, "run_times": {"this_property": ["r²SCAN single point with band energies, 6 runs (11 atoms, 240 k-points, spin-polarised): from 9 s (bands at 2 k-points) to 24 s (bands at 320 k-points) on 16 vCPUs (AMD EPYC), summing to 1.7 min.", "BoltzTraP2, band interpolation and Boltzmann transport (11 atoms, 17 bands, 620 irreducible k-points): 14 s on 4 vCPUs (AMD EPYC).", "Together these used 28 vCPU-minutes."]}}